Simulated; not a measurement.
{"formula": "La5MgAl4", "space_group": "P4/mmm", "property": "magnetic moments under pressure", "method": {"name": "r²SCAN, from cells of slightly less and more volume with the shape and atoms relaxed, at 0 K", "program": "dft", "known_error": "In our tests of r²SCAN on three strongly magnetic metals, the net moment's fall with pressure was within 12% of the measured one in two of them, but three times too small in YFe₂, and in 29 crystals whose d ln m/d ln V was 1 or more, another meta-GGA found no magnetic order in half, and typically differed by a factor of two in the rest."}, "caution": "The crystal's structure or ground state is in some doubt; see the notes after the results.", "structure": {"cell": {"a": 3.827, "c": 19.476}, "sites": [["La", "1a", 0, 0, 0], ["La", "2g", 0, 0, 0.1949], ["La", "2g", 0, 0, 0.3888], ["Mg", "1d", 0.5, 0.5, 0.5], ["Al", "2h", 0.5, 0.5, 0.0971], ["Al", "2h", 0.5, 0.5, 0.2948]], "relaxed_in": "r²SCAN", "starting_structure": "a calculated one from the Alexandria database"}, "values": {"log_moment_slope_with_log_volume": null, "hydrostatic_bulk_modulus_GPa": 45.9}, "ground_state": {"method": "r²SCAN", "program": "dft", "energy_above_hull_meV_per_atom": 70, "magnetic_order": "ferromagnetic", "kind_of_order_is_decided_in_this_method": false}, "notes_on_the_results": {"notes": ["With 2% less and more volume (steps of 0.02 in ln V), and the shape and atoms relaxed, in the same magnetic order, the pressure changes by +0.95 and −0.89 GPa, which is a bulk modulus of 45.9 GPa. Each 1% of volume changes a by 0.32% and c by 0.36%.", "The moments are too weak for a slope, at 0.014 μB per atom. From the squeezed cell to the stretched one, the integral of the spin density's size is 0.037, 0.014 and 0.000 μB per atom.", "The remaining notes are on the crystal's structure and ground state.", "The magnetic order is undecided, since no order with opposed spins was tried. DFT often gives a metal weak moments that the real one lacks, so this one's may not be real."]}, "run_times": {"this_property": ["r²SCAN relaxation in a fixed cell, 11 runs (10 atoms, 324 k-points, spin-polarised): from 30 s (2 steps) to 2.4 min (3 steps) on 16 vCPUs, summing to 14 min."]}}